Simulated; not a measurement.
{"formula": "C5H5N5O2", "space_group": "P-1", "property": "refractive index and optical absorption", "method": {"name": "r²SCAN+rVV10 by independent particles, moved to HSE06's gap, without excitons, local fields, phonons or spin–orbit coupling", "program": "dft", "known_error": "In our tests on three crystals of molecules or rare-gas atoms the refractive index was 6 to 9% too high, partly because their relaxed cells are denser than the measured ones."}, "notes": ["Local fields, which are strong in a molecule or a molecular ion, would lower the index most along its bonds, and can halve the birefringence, though they hardly changed a carbonate's.", "The onsets rest on HSE06's gap, which is too narrow in such crystals, and leave out excitons, which lower a real edge and so take back much of that error, or reverse it. In our two tests, that gap lay 0.3 and 0.4 eV above the measured edge of absorption.", "Coordinates of k are in the reciprocal axes of the conventional cell."], "caution": "The crystal's structure or ground state is in some doubt; see the notes after the results.", "structure": {"cell": {"a": 6.8, "b": 9.769, "c": 11.284, "alpha": 89.65, "beta": 71.18, "gamma": 69.4}, "sites": [["C", "2i", 0.201, 0.3376, 0.0712], ["C", "2i", 0.2334, 0.8336, 0.3461], ["C", "2i", 0.2257, 0.1235, 0.9285], ["C", "2i", 0.238, 0.6205, 0.482], ["C", "2i", 0.2358, 0.0829, 0.116], ["C", "2i", 0.2567, 0.9756, 0.9449], ["C", "2i", 0.2632, 0.474, 0.4539], ["C", "2i", 0.2668, 0.58, 0.2871], ["C", "2i", 0.2695, 0.3614, 0.534], ["C", "2i", 0.2789, 0.8612, 0.859], ["H", "2i", 0.0427, 0.4193, 0.0725], ["H", "2i", 0.0739, 0.9158, 0.4037], ["H", "2i", 0.2143, 0.3434, 0.1645], ["H", "2i", 0.2307, 0.1046, 0.211], ["H", "2i", 0.2521, 0.8391, 0.2468], ["H", "2i", 0.2452, 0.3732, 0.6338], ["H", "2i", 0.2667, 0.8717, 0.7657], ["H", "2i", 0.2741, 0.6013, 0.192], ["H", "2i", 0.3372, 0.3584, 0.0012], ["H", "2i", 0.3677, 0.8539, 0.3659], ["O", "2i", 0.185, 0.8249, 0.6018], ["O", "2i", 0.1873, 0.3271, 0.8264], ["O", "2i", 0.2109, 0.6195, 0.6859], ["O", "2i", 0.2177, 0.1226, 0.7308], ["N", "2i", 0.2098, 0.692, 0.5947], ["N", "2i", 0.2092, 0.1947, 0.8241], ["N", "2i", 0.2135, 0.1896, 0.0405], ["N", "2i", 0.242, 0.6858, 0.3721], ["N", "2i", 0.2624, 0.9538, 0.0634], ["N", "2i", 0.2802, 0.4524, 0.3313], ["N", "2i", 0.2917, 0.2338, 0.4847], ["N", "2i", 0.2956, 0.7344, 0.9011], ["N", "2i", 0.3098, 0.6259, 0.9396], ["N", "2i", 0.3113, 0.1247, 0.4401]], "relaxed_in": "r²SCAN+rVV10", "starting_structure": "a measured one from the Crystallography Open Database"}, "values": {"refractive_index_at_long_wavelengths": 2.02, "electronic_permittivity": 4.09, "refractive_index_at_589_nm": 2.37, "refractive_index_at_589_nm_by_polarisation": {"nearly perpendicular to the bc plane": 1.52, "along c": 2.15, "at 6° from b": 3.14}, "birefringence_at_long_wavelengths": 1.01, "birefringence_at_589_nm": 1.623, "abbe_number": null, "onset_of_direct_absorption_at_1_per_μm_eV": 2.44, "onset_above_band_gap_eV": 0.04, "onset_of_direct_absorption_at_10_per_μm_eV": 2.59, "direct_absorption_at_589_nm_per_μm": 0, "efficiency_of_an_ideal_solar_cell_0.5_μm_thick_by_direct_absorption_percent": 12.4}, "ground_state": {"method": "r²SCAN+rVV10", "program": "dft", "energy_above_hull_meV_per_atom": 483, "magnetic_order": "none"}, "notes_on_the_results": {"notes": ["Every transition is moved up by 0.63 eV, which makes the least direct gap 2.44 eV, as in HSE06. The band gap in HSE06 is 2.40 eV, and without phonons nothing is absorbed between the two.", "The transition across r²SCAN+rVV10's least direct gap, at a point near k = (0.27, 0.51, 0.22), is weak: its Kane energy 2|p|²/m is 0.10 eV, as a mean over polarisations. The first transition at that point whose mean Kane energy is 1 eV or more lies 0.21 eV higher.", "Some polarisation reaches 1 per μm at 2.44 eV, and at 2.71 eV all of them do, a spread of 0.27 eV. The first polarisation lies at 6° from c and the last nearly perpendicular to the bc plane, 85° apart.", "Up to 9 eV, the mean ε₂, smoothed by 0.1 eV, has peaks of 8.6 at 2.8 eV, 4.8 at 5.0 eV, 2.1 at 7.5 eV and 2.7 at 8.4 eV.", "The mean index rises by 1.0458 from 656 to 486 nm, for an Abbe number of 1.3, which doesn't count, since the crystal absorbs at or near those wavelengths.", "Sunlight (AM1.5G) offers 7.5 mA/cm² above the band gap of 2.40 eV, of which a film 500 nm thick on a mirror, with no reflection at its front, absorbs 6.4. With only the radiative loss of a perfect absorber with that gap, a film's efficiency would be 12.4%.", "The remaining notes are on the crystal's structure and ground state.", "Its volume ends 7% smaller than in the measured structure from which it began. The calculation leaves out thermal and zero-point expansion.", "In our tests on crystals of molecules, so narrow a gap in r²SCAN+rVV10 was typically 25 to 40% narrower than HSE06's, which may itself be too narrow."]}, "run_times": {"this_property": ["HSE06 single point with band energies (68 atoms, 16 k-points, bands at 5 k-points): 52 s on 32 vCPUs (Intel Xeon).", "r²SCAN+rVV10 single point with independent-particle optics (68 atoms, 36 k-points, 286 bands, k·p interpolation between the k-points): 54 s on 16 vCPUs (AMD EPYC).", "r²SCAN+rVV10 single point with independent-particle optics (68 atoms, 36 k-points, 1 k-point for the optics, 88 empty bands): 64 s on 16 vCPUs (Intel Xeon).", "Together these used 59 vCPU-minutes."]}}